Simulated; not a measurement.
{"formula": "NiPt15Zn4", "space_group": "P4/mmm", "property": "relaxed structure and formation energy", "method": {"name": "r²SCAN", "program": "our DFT code", "known_error": "On magnetic metals in our tests, it missed measured formation enthalpies by 0.08 eV per atom and volumes by 2% on average. Its competing phases and elements may have used any of our builds. Put on one zero, their energies agreed within 0.13 meV per atom in nine of ten, but about one magnetic run in fifty ended in another state."}, "notes": ["A learned potential took the relaxation's first steps, and DFT finished it. No distortion of lower symmetry was looked for, except any that an order of spins or orbitals brings, so the crystal may be unstable against one.", "The values with spin–orbit coupling rest on a further run, with no atom moved and the spins started along c. All the others leave it out. In our tests on six compounds, our DFT code and VASP differed by 0.01 eV per atom on average in the coupling's effect on the formation energy.", "The hull is built from a list of measured and predicted phases of these elements, in the same method. Most of those were relaxed by a learned potential and then loosely by DFT, which in a few left the potential's cell as it was.", "In our tests the cohesive energies of 22 transition metals missed by 0.4 eV per atom on average, and a compound carries its elements' errors in proportion.", "The states at the Fermi level are averaged over about 0.1 eV.", "A label such as Pt1 counts that element's sites, in the structure's order.", "The formation energy is relative to ferromagnetic fcc Ni, fcc Pt and hcp Zn.", "Our list of phases has no other structure of this formula, so none was compared.", "r²SCAN can give a metal moments that are too large, or that the real one lacks, and can choose the wrong order."], "structure": {"cell": {"a": 3.887, "c": 19.424}, "sites": [["Ni", "1a", 0, 0, 0], ["Pt", "1c", 0.5, 0.5, 0], ["Pt", "2e", 0, 0.5, 0.5], ["Pt", "2h", 0.5, 0.5, 0.1981], ["Pt", "2h", 0.5, 0.5, 0.3992], ["Pt", "4i", 0, 0.5, 0.0978], ["Pt", "4i", 0, 0.5, 0.2989], ["Zn", "2g", 0, 0, 0.1992], ["Zn", "2g", 0, 0, 0.3997]], "relaxed_in": "r²SCAN", "before_relaxation": {"source": "a calculated one from the Alexandria database", "space_group": "P4/mmm", "cell": {"a": 3.909, "c": 19.769}, "sites": [["Ni", "1a", 0, 0, 0], ["Pt", "1c", 0.5, 0.5, 0], ["Pt", "2e", 0, 0.5, 0.5], ["Pt", "2h", 0.5, 0.5, 0.198], ["Pt", "2h", 0.5, 0.5, 0.3991], ["Pt", "4i", 0, 0.5, 0.0977], ["Pt", "4i", 0, 0.5, 0.2987], ["Zn", "2g", 0, 0, 0.1987], ["Zn", "2g", 0, 0, 0.3997]]}}, "values": {"formation_energy_eV_per_atom": -0.312, "energy_above_hull_meV_per_atom": 2, "cohesive_energy_eV_per_atom": 5.1, "band_gap_eV": 0.0, "states_at_fermi_level_per_eV_per_atom": 0.88, "unenhanced_sommerfeld_coefficient_mJ_per_K2_per_mol_of_atoms": 2.09, "density_g_per_cm3": 18.37, "volume_Å3_per_atom": 14.67, "magnetic_order": "antiferromagnetic", "kind_of_order_is_decided_in_this_method": true, "net_moment_μB_per_formula_unit": 0.0, "formation_energy_with_spin_orbit_eV_per_atom": -0.289, "band_gap_with_spin_orbit_eV": 0.0, "states_at_fermi_level_with_spin_orbit_per_eV_per_atom": 0.94, "dimensions_of_bonding": 3, "is_polar": false, "nearest_neighbours_Å": {"Ni–Pt": 2.72, "Pt–Pt": 2.72, "Pt–Zn": 2.74}, "neighbours": {"Ni": "12 Pt (8 at 2.72 and 4 at 2.75 Å) [cuboctahedron]", "Pt1": "8 Pt at 2.72 Å and 4 Ni at 2.75 Å [cuboctahedron]", "Pt2, Pt3, Pt4 and Pt6": "8 Pt at 2.75 to 2.76 Å and 4 Zn at 2.74 to 2.76 Å [cuboctahedron]", "Pt5": "2 Ni at 2.72 Å, 8 Pt (2 at 2.72 and 6 at 2.75 Å) and 2 Zn at 2.77 Å [cuboctahedron]", "Zn1 and Zn2": "12 Pt at 2.74 to 2.77 Å [cuboctahedron]"}, "shortest_distances_of_other_pairs_Å": {"Ni–Zn": 3.87, "Ni–Ni": 3.89, "Zn–Zn": 3.89}, "lowest_mixture_of_other_formulas": [{"formula": "Pt3Zn", "space_group": "Pm-3m", "share_of_atoms": 0.7, "formation_energy_eV_per_atom": -0.364, "structure_is_from": "the Materials Project"}, {"formula": "NiPt2", "space_group": "I4/mmm", "share_of_atoms": 0.15, "formation_energy_eV_per_atom": -0.125, "structure_is_from": "Alexandria"}, {"formula": "Pt5Zn", "space_group": "Cmmm", "share_of_atoms": 0.15, "formation_energy_eV_per_atom": -0.267, "structure_is_from": "Alexandria"}], "energy_above_that_mixture_meV_per_atom": 2}, "notes_on_the_results": {"notes": ["The relaxed crystal is itself among the listed phases, one from Alexandria."]}, "run_times": {"relaxation_and_ground_state": ["The learned potential PET-OMat, first guess at the structure, which DFT may not use (20 atoms): 10 s on 4 vCPUs (AMD EPYC).", "Our DFT code, r²SCAN single point (20 atoms, 32 k-points, spin-polarised): 33 s on 4 vCPUs (AMD EPYC).", "Our DFT code, r²SCAN single point, 3 runs (20 atoms, spin-polarised): from 28 s (162 k-points, light settings) to 4.8 min (864 k-points) on 16 vCPUs, summing to 5.8 min.", "Our DFT code, r²SCAN single point (40 atoms, 256 k-points, spin-polarised): 26 min on 32 vCPUs (AMD EPYC).", "Our DFT code, r²SCAN relaxation, 2 runs (spin-polarised, 4 steps): 18 s (20 atoms, 128 k-points) and 75 s (40 atoms, 256 k-points) on 16 vCPUs (AMD EPYC).", "Our DFT code, r²SCAN single point (20 atoms, 128 k-points, light settings): 29 s on 4 vCPUs (Intel Xeon).", "Our DFT code, r²SCAN single point, 9 runs (spin-polarised): from 13 s (20 atoms, 162 k-points, light settings) to 94 s (40 atoms, 64 k-points, light settings) on 16 vCPUs, summing to 5.9 min.", "Our DFT code, r²SCAN relaxation (20 atoms, 864 k-points, spin-polarised, 5 steps): 6.9 min on 16 vCPUs (AMD EPYC).", "Our DFT code, r²SCAN relaxation (40 atoms, 256 k-points, spin-polarised, 5 steps): 1.7 h on 32 vCPUs (Intel Xeon).", "Our DFT code, r²SCAN single point with band energies (40 atoms, 256 k-points, bands at 62 k-points, spin-polarised): 1.8 min on 16 vCPUs (AMD EPYC).", "Our DFT code, r²SCAN single point with density of states (40 atoms, 49 k-points, 392-point k-mesh for the density of states, spin-polarised): 1.8 min on 16 vCPUs (Intel Xeon).", "Our DFT code, r²SCAN+SOC single point with density of states (40 atoms, 49 k-points, 392-point k-mesh for the density of states): 4.0 min on 16 vCPUs (AMD EPYC).", "Together these used 76 vCPU-hours."]}}